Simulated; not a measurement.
{"formula": "Ca2CuNSe", "space_group": "P4/mmm", "property": "band gap", "method": {"name": "HSE06, without phonons or spin–orbit coupling, but for the values that name the coupling", "program": "dft", "known_error": "In our tests on 80 compounds of Cu or Ag, HSE06 missed the measured gap by 0.35 eV on average, and was usually too narrow."}, "values": {"band_gap_eV": 1.46, "gap_type": "indirect", "valence_top_at": "Z", "conduction_bottom_at": "Γ", "least_direct_gap_eV": 2.3, "least_direct_gap_at": "R", "band_gap_with_spin_orbit_eV": 1.43}, "structure": {"cell": {"a": 4.934, "c": 3.751}, "sites": [["Ca", "2e", 0, 0.5, 0.5], ["Cu", "1a", 0, 0, 0], ["N", "1b", 0, 0, 0.5], ["Se", "1c", 0.5, 0.5, 0]], "relaxed_in": "r²SCAN", "starting_structure": "a calculated one from the Alexandria database"}, "ground_state": {"method": "r²SCAN", "program": "dft", "energy_above_hull_meV_per_atom": 83, "band_gap_eV": 0.48, "magnetic_order": "none"}, "notes_on_the_results": {"notes": ["The gap with spin–orbit coupling is HSE06's, less the 0.03 eV that the coupling takes from the gap in r²SCAN on this structure."]}, "run_times": {"this_property": ["HSE06 single point with band energies (5 atoms, 224 k-points, bands at 2 k-points): 22 s on 16 vCPUs (AMD EPYC).", "r²SCAN+SOC single point with band energies (5 atoms, 160 k-points, with a search for the band edges over many further k-points): 6 s on 16 vCPUs (AMD EPYC).", "Together these used 7.5 vCPU-minutes.", "Of these, the runs added for a study of the band edges with spin–orbit coupling (methods run: r²SCAN+SOC) used 96 vCPU-seconds.", "A calculation may also rest on runs that weren't added for it."]}}